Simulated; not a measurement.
{"formula": "PbYF5", "space_group": "C2/c", "property": "refractive index and optical absorption", "method": {"name": "r²SCAN with spin–orbit coupling, by independent particles, with the shift that would give HSE06's gap without the coupling, and without excitons, local fields or phonons", "program": "dft", "known_error": "In our tests it missed 15 measured gaps of compounds of Tl, Pb or Bi by 0.4 eV on average, mostly too low, and eight refractive indices were 4% too high."}, "notes": ["Each transition is smeared by 0.1 eV, which limits how well an onset is placed.", "In our tests on five halides of Tl or Pb, HSE06's gap with the coupling was 0.4 to 1.0 eV narrower than the measured one.", "The remaining notes are on the crystal's structure and ground state.", "The gap of a halide in r²SCAN is typically 25 to 35% too narrow, by our tests.", "With spin–orbit coupling a gap in r²SCAN is usually too narrow, so it needn't be nearer the real one than the gap without."], "structure": {"cell": {"a": 4.306, "b": 15.825, "c": 5.759, "beta": 93.11}, "sites": [["Pb", "4e", 0, 0.1767, 0.25], ["Y", "4e", 0, 0.4249, 0.25], ["F", "4e", 0, 0.8781, 0.25], ["F", "8f", 0.0087, 0.3108, 0.0049], ["F", "8f", 0.2313, 0.4626, 0.5989]], "relaxed_in": "r²SCAN", "starting_structure": "a calculated one from the Alexandria database"}, "values": {"refractive_index_at_long_wavelengths": 1.72, "electronic_permittivity": 2.94, "refractive_index_at_589_nm": 1.74, "refractive_index_at_589_nm_by_polarisation": {"at 41° from a": 1.73, "along b": 1.74, "at 44° from c": 1.75}, "birefringence_at_long_wavelengths": 0.02, "birefringence_at_589_nm": 0.02, "abbe_number": 46, "onset_of_direct_absorption_at_1_per_μm_eV": 6.26, "onset_above_band_gap_eV": 0.21, "onset_of_direct_absorption_at_10_per_μm_eV": 6.34, "direct_absorption_at_589_nm_per_μm": 0, "efficiency_of_an_ideal_solar_cell_0.5_μm_thick_by_direct_absorption_percent": 0.0}, "ground_state": {"method": "r²SCAN", "program": "dft", "energy_above_hull_meV_per_atom": 20, "magnetic_order": "none"}, "notes_on_the_results": {"notes": ["Every transition is moved up by 0.94 eV, which without the coupling would make the least direct gap 6.77 eV, as in HSE06. The coupling narrows r²SCAN's least direct gap by 0.52 eV, to 5.32 eV, which the shift makes 6.26 eV. It narrows r²SCAN's band gap by 0.52 eV, and the same change turns the 6.57 eV in HSE06 into 6.05 eV.", "The polarisations' onsets lie close together: their spread, from where one reaches 1 per μm to where all do, is 0.02 eV.", "Up to 13 eV, the mean ε₂, smoothed by 0.1 eV, has peaks of 4.4 at 6.7 eV, 3.3 at 8.3 eV, 3.5 at 9.9 eV and 3.2 at 12.6 eV.", "Without the coupling, by the same functional and shift, absorption would reach 1 per μm at 6.77 eV, which is 0.20 eV above its band gap of 6.57 eV; the spread between polarisations would be 0.23 eV; the index at 589 nm would be 1.72; the Abbe number would be 52.1; a film's efficiency would be 0.0%."]}, "run_times": {"this_property": ["r²SCAN single point (14 atoms, 48 k-points): 9 s on 4 vCPUs (Intel Xeon).", "r²SCAN single point (14 atoms, 216 k-points): 9 s on 16 vCPUs (Intel Xeon).", "HSE06 single point with band energies (14 atoms, 36 k-points, bands at 8 k-points): 24 s on 16 vCPUs (AMD EPYC).", "r²SCAN+SOC single point with band energies (14 atoms, 48 k-points, with a search for the band edges over many further k-points): 14 s on 16 vCPUs (Intel Xeon).", "r²SCAN+SOC single point with independent-particle optics (14 atoms, 72 k-points, 1,944-point k-mesh for the optics, 232 bands): 19 min on 16 vCPUs (Intel Xeon).", "r²SCAN single point with independent-particle optics (14 atoms, 72 k-points, 1,944-point k-mesh for the optics, 116 bands): 75 s on 16 vCPUs (Intel Xeon).", "r²SCAN single point with independent-particle optics (14 atoms, 108 k-points, 116 bands, k·p interpolation between the k-points): 1.7 min on 4 vCPUs (Intel Xeon).", "Together these used 5.8 vCPU-hours."]}}